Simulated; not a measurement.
{"formula": "BaTiO3", "space_group": "P4mm", "property": "Pockels effect", "method": {"name": "r²SCAN perturbation theory for χ⁽²⁾, the Raman tensors, the Born charges and the vibrations at Γ, in a clamped cell at 0 K and at low optical frequency", "program": "The DFT code, with our own scripts for combining those by Veithen, Gonze and Ghosez's formula", "known_error": "In our tests of χ⁽²⁾, from which the electrons' part follows, on 17 crystals with gaps over 1.5 eV in r²SCAN, a main entry was typically 15% from the one measured with infrared light and at worst 3 times it, in NaNO₂, and small entries were far rougher."}, "notes": ["The electrons' response keeps r²SCAN's own gap, which is about 2.2 eV on its k-mesh, though a mesh can miss the band edges. The electrons' part of r doesn't rest on the vibrations, and is given for its own best directions.", "The remaining notes are on the crystal's structure and ground state.", "The gap in r²SCAN is typically 20 to 30% too narrow, by our tests."], "values": {"largest_r_pm_per_V": null, "largest_n3r_pm_per_V": null, "largest_n3r_over_the_permittivity_along_the_field_pm_per_V": null, "largest_electrons_part_pm_per_V": 2.1, "refractive_indices_for_light_polarised": {"across c": 2.386, "along c": 2.233}}, "measured": ["Measured: refractive index 2.42 (at 600 nm, in the basal plane).", "Measured: refractive index 2.42 (at 514 nm, along c).", "Measured: refractive index 2.39 (point group 4mm, single crystal, in the basal plane).", "Measured: refractive index 2.36 (perovskite, ferroelectric, along c).", "Measured: refractive index 2.4 (single crystal, at 633 nm, in the basal plane).", "Measured: refractive index 2.4 (at 500 nm, along c)."], "structure": {"cell": {"a": 3.972, "c": 4.113}, "sites": [["Ba", "1a", 0, 0, 0], ["Ti", "1b", 0.5, 0.5, 0.4819], ["O", "1b", 0.5, 0.5, 0.0391], ["O", "2c", 0.5, 0, 0.5221]], "relaxed_in": "r²SCAN", "starting_structure": "a measured one from the Crystallography Open Database"}, "ground_state": {"method": "r²SCAN", "program": "dft", "energy_above_hull_meV_per_atom": 0, "magnetic_order": "none"}, "notes_on_the_results": {"notes": ["No r is given. A vibration at Γ is imaginary, at 129i cm⁻¹, so in r²SCAN the crystal would distort, unless zero-point motion or heat holds it. The ions' response is given only at a minimum. That vibration's kinetic energy is 54% O and 46% Ti. Moving the atoms along the vibration at 129i cm⁻¹ would lower the space group to Cm or Pm, or further, depending on how its components are combined."]}, "run_times": {"this_property": ["r²SCAN DFPT Raman tensors and χ⁽²⁾ with their ground state (5 atoms, 6×6×6 k-mesh, 8×8×8 k-mesh for the field's response in a reduced basis): 94 s on 16 vCPUs (Intel Xeon).", "r²SCAN DFPT Γ-point phonons, permittivity and Born charges with their ground state (5 atoms, 250 k-points, 360-point k-mesh for the field's response in a reduced basis): 2.4 min on 4 vCPUs (Intel Xeon).", "Together these used 35 vCPU-minutes."]}}